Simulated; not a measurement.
{"formula": "Na2BeGe2O6", "space_group": "Fdd2", "property": "band gap", "method": {"name": "HSE06, without phonons or spin–orbit coupling, but for the values that name the coupling", "program": "dft", "known_error": "In our tests on crystals other than halides to which it gave 4 to 6 eV, HSE06 missed 14 measured band gaps by 0.4 eV on average, nearly always too narrow, and 28 edges of absorption by as much, either way."}, "values": {"band_gap_eV": 5.43, "gap_type": "direct", "valence_top_at": "Γ", "conduction_bottom_at": "Γ", "least_direct_gap_eV": 5.43, "band_gap_with_spin_orbit_eV": 5.43}, "structure": {"cell": {"a": 7.108, "b": 21.506, "c": 21.531}, "sites": [["Na", "8a", 0, 0, 0], ["Na", "8a", 0, 0, 0.3669], ["Na", "16b", 0.0108, 0.1721, 0.8849], ["Na", "16b", 0.0141, 0.1578, 0.5231], ["Be", "8a", 0, 0, 0.2248], ["Be", "16b", 0.0149, 0.1688, 0.6811], ["Ge", "8a", 0, 0, 0.513], ["Ge", "8a", 0, 0, 0.8586], ["Ge", "16b", 0.0056, 0.1849, 0.3719], ["Ge", "16b", 0.0122, 0.1488, 0.0307], ["O", "16b", 0.0301, 0.4042, 0.593], ["O", "16b", 0.0299, 0.4351, 0.3082], ["O", "16b", 0.047, 0.4328, 0.9719], ["O", "16b", 0.0475, 0.2648, 0.1497], ["O", "16b", 0.0496, 0.2591, 0.8126], ["O", "16b", 0.0616, 0.2287, 0.4365], ["O", "16b", 0.0667, 0.0551, 0.2731], ["O", "16b", 0.0702, 0.1167, 0.6267], ["O", "16b", 0.0749, 0.1055, 0.9668]], "relaxed_in": "r²SCAN", "starting_structure": "a calculated one from the Materials Project"}, "ground_state": {"method": "r²SCAN", "program": "dft", "energy_above_hull_meV_per_atom": 0, "band_gap_eV": 4.27, "magnetic_order": "none"}, "notes_on_the_results": {"notes": ["Spin–orbit coupling doesn't change the gap in r²SCAN on this structure, and so is taken not to change HSE06's."]}, "run_times": {"this_property": ["HSE06 single point with band energies (66 atoms, 12 k-points, bands at 4 k-points): 2.1 min on 32 vCPUs (Intel Xeon).", "r²SCAN+SOC single point with band energies (66 atoms, 24 k-points, with a search for the band edges over many further k-points): 14 min on 16 vCPUs (Intel Xeon).", "Together these used 4.8 vCPU-hours.", "Of these, the runs added for a study of the band edges with spin–orbit coupling (methods run: r²SCAN+SOC) used 3.7 vCPU-hours.", "A calculation may also rest on runs that weren't added for it."]}}